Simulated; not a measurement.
{"formula": "C9H9Br2CuN2", "space_group": "C2/m", "property": "lattice thermal conductivity", "of": {"temperature_K": 300}, "method": {"name": "the phonons' Boltzmann equation with three-phonon, four-phonon and isotope scattering, and wave-like tunnelling between branches, on forces from r²SCAN+rVV10", "program": "The DFT code, phono3py 4.13 and FourPhonon 1.3, with our own scripts for the force constants", "known_error": "In our tests near 300 K, some in PBEsol, crystals that were too anharmonic for this method or had imaginary modes came out at 0.3 to 4 times the measured value."}, "notes": ["An element's sites are numbered in the order in which the structure lists them.", "Wavevectors q are in the reciprocal axes of the conventional cell.", "The remaining notes are on the crystal's structure and ground state.", "r²SCAN binds monovalent Cu in halides too weakly against divalent Cu and the metal, by 0.3 to 0.5 eV for each Cu atom in our tests against measurement. So it makes the real CuCl, CuBr and CuI unstable, and halides with less Cu too stable.", "r²SCAN+rVV10 puts Cu's and Ag's filled d levels too high, so such a compound's gap is typically 0.6 to 1.1 eV too narrow, and can close."], "caution": "Some of these results are doubtful; see the notes after them.", "values": {"conductivity_W_per_m_K": null}, "structure": {"cell": {"a": 15.306, "b": 6.165, "c": 10.927, "beta": 97.45}, "sites": [["N", "4i", 0.1091, 0, 0.5449], ["N", "4i", 0.2101, 0, 0.775], ["H", "4i", 0.0015, 0, 0.6405], ["H", "4i", 0.0926, 0, 0.8491], ["H", "4i", 0.1973, 0, 0.3585], ["H", "4i", 0.2167, 0, 0.9664], ["H", "4i", 0.3612, 0, 0.3711], ["H", "4i", 0.386, 0, 0.7662], ["H", "4i", 0.4531, 0, 0.5765], ["H", "8j", 0.1965, 0.3558, 0.0934], ["Cu", "4g", 0, 0.288, 0], ["C", "4i", 0.0729, 0, 0.6476], ["C", "4i", 0.1228, 0, 0.7649], ["C", "4i", 0.1984, 0, 0.5546], ["C", "4i", 0.2394, 0, 0.4465], ["C", "4i", 0.2523, 0, 0.671], ["C", "4i", 0.2618, 0, 0.8973], ["C", "4i", 0.3297, 0, 0.4547], ["C", "4i", 0.3443, 0, 0.6783], ["C", "4i", 0.3818, 0, 0.5704], ["Br", "4i", 0.0921, 0, 0.121], ["Br", "4i", 0.4252, 0, 0.1441]], "relaxed_in": "r²SCAN+rVV10", "starting_structure": "a measured one from the Crystallography Open Database"}, "ground_state": {"method": "r²SCAN+rVV10", "program": "dft", "energy_above_hull_meV_per_atom": 247, "magnetic_order": "none"}, "notes_on_the_results": {"notes": ["The conductivity isn't settled, since the calculation gives its phonons a mean width of 11.2% of their frequencies, which is too wide for the method, whose limit is 8%. That width may be the method's error, since the crystal has stiff bonds, with phonons up to 3201 cm⁻¹, and where such bonds swing, as in a molecular ion, this method can overstate four-phonon scattering. Without four-phonon scattering, whose calculated rates are unsure once they are so high, the mean width would be 4.3%. The fitted force constants give no imaginary phonon.", "Much of the heat would pass by tunnelling between modes, which this method overestimates in a crystal of weakly bound layers, chains or molecules. The solution itself came to 1.78 W/(m K), as a mean over directions. That and the figures below may be far off, and count as no values. In our tests, crystals that were too anharmonic mostly came out at 0.4 to 0.9 times their measured conductivities, but CuI at 4 times. The force constants were fitted to the forces in 70 randomly displaced supercells, with Born charges found by perturbation theory with r²SCAN.", "By direction, the solution came to 2.37 W/(m K) along a, 0.74 along b and 2.26 along c, and its principal values are 0.74, 2.17 and 2.42. The lowest lies along b. The lowest isn't settled, since much of it is tunnelling between modes, which this method overestimates across weakly bound layers or chains. The middle principal value, 2.17, may be too high, since 87% of it is tunnelling between modes, which this method overestimates across weakly bound chains or molecules.", "The heat capacity is 1.54 MJ/(m³ K). In displacements as large as classical thermal motion's, the cubic forces are 12% of the harmonic ones. The strongest bonds set that figure, which says little of a loosely held atom. Over all the modes, most of which carry little heat, the phonons' widths are on average 11.2% of their frequencies, and would be 4.3% without four-phonon scattering. Four-phonon collisions make 24% of the scattering of those that carry the heat.", "Half of the heat is carried by phonons below 29 cm⁻¹, and nine tenths below 93, in a spectrum that reaches 3201 and whose widest gap runs from 1632 to 3018. Half is carried by free paths of over 4.8 nm, in modes that hold 1.0% of the heat capacity. Half is carried by phonons that are faster than 1.5 km/s, and half by those that live longer than 3.2 ps. These medians follow whichever modes still carry the heat, so more scattering can raise them.", "By frequency, in steps of 20 cm⁻¹ from zero, the shares of the heat are 24, 44, 6, 14, 5, 1 and 2%, with 4% above 140. By branch, counted from the lowest at each wavevector, the first 6 carry 29, 24, 11, 5, 1 and 2%, and the other 132 together 28%.", "These are the 8 modes with the largest shares of the heat on this mesh of 90 wavevectors, each with its number of equivalent wavevectors, its frequency, speed and lifetime, and their joint share: branch 1 at q = (1/3, 0, −1/3), ×2, 15 cm⁻¹, 1.6 km/s, 17 ps, 5.1%; branch 2 at q = (1/3, 1/5, 0), ×4, 25 cm⁻¹, 2.4 km/s, 3.9 ps, 5.1%; branch 2 at q = (1/3, 0, 0), ×2, 16 cm⁻¹, 2.8 km/s, 7.2 ps, 4.6%; branch 1 at q = (1/3, 0, 0), ×2, 10 cm⁻¹, 1.3 km/s, 31 ps, 4.3%; branch 3 at q = (1/3, 0, 0), ×2, 24 cm⁻¹, 3.2 km/s, 4.4 ps, 3.8%; branch 1 at q = (0, 1/5, 0), ×2, 13 cm⁻¹, 1.2 km/s, 18 ps, 3.6%; branch 1 at q = (1/3, 1/5, 0), ×4, 20 cm⁻¹, 2.0 km/s, 3.5 ps, 3.2%; branch 4 at q = (0, 0, 1/3), ×2, 32 cm⁻¹, 2.3 km/s, 4.3 ps, 3.2%. The modes nearest Γ also stand for the longer waves that the mesh misses, so their shares, and those of the lowest frequencies, depend on the mesh. The four-phonon rates are sampled at random, so the lifetime and share of a mode that is scattered mostly that way can be far off.", "It would be 7% higher without four-phonon scattering, the same with one isotope of each element, and the same by relaxation times, which treat every collision as resisting the flow. Tunnelling between modes gives 84% of it, or 1.5 W/(m K), which is left out of the shares of the heat above. Our own correction for the longest sound waves, which phono3py's mesh samples poorly, gives 3% of the conductivity. In grains of 100 nm, whose walls scatter every phonon, it is 1.75 W/(m K), or 98% as much. That includes 1.5 W/(m K) of tunnelling, which was calculated again with the walls' scattering added to the modes' widths. Of the heat in those grains, tunnelling aside, half is carried below 32 cm⁻¹ and nine tenths below 95, and the lowest three branches carry 62%. Tunnelling isn't calculated again for the mean values without four-phonon scattering and with one isotope of each element, but is held at 1.5 W/(m K).", "By the fitted force constants, the lowest optical mode at Γ is 37 cm⁻¹, moving the atoms mostly along b, with 53% of its kinetic energy on C (11% on C4 and 11% on C7), 20% on Br (11% on Br1), 13% on N (12% on N1) and 10% on Cu; and the lowest mode of the waves that double the cell, at q = (0, 0, 1/2), is 12 cm⁻¹, moving the atoms mostly along b, with 60% of its kinetic energy on Br (30% on Br1 and 30% on Br2), 24% on Cu and 10% on C. Under 40 cm⁻¹ the fit can be off by tens of cm⁻¹, and can hide a weak instability. A mode can be low because its atoms are heavy, so these shares needn't show which atom is held most loosely.", "At 300 K its phonons are strongly damped. Heat then also shifts their frequencies, which is left out, and can change the value by a third or more. The widths and the four-phonon share may be too high, and the conductivity too low, since the crystal has stiff bonds, with phonons up to 3201 cm⁻¹, and where such bonds swing, as in a molecular ion, this method can overstate four-phonon scattering. Hydrogen's zero-point motion is large, and its effect on the force constants is left out. In our test, r²SCAN gave LiH 1.5 times its measured conductivity, and NaH 3 times a pressed pellet's.", "In its harmonic spectrum, by frozen waves, a mode at Γ or on the zone's boundary is too soft, beside the calculation's noise, to be sure of its frequency or that it's real."]}, "run_times": {"this_property": ["Drawing of randomly displaced supercells: 7 s on 4 vCPUs (Intel Xeon).", "r²SCAN+rVV10 single point, 74 runs: from 15 s (138 atoms, 2×2×2 k-mesh) to 5.8 min (230 atoms, 40 k-points) on 16 vCPUs, summing to 73 min.", "r²SCAN DFPT permittivity and Born charges with their ground state (46 atoms, 72 k-points, further k-points of its own for the field's response): 3.4 min on 16 vCPUs (Intel Xeon).", "phono3py and FourPhonon, phonon Boltzmann transport with three-phonon scattering and randomly sampled four-phonon processes, after a fit of force constants to given forces (46 atoms, 90 three-phonon q-points): 22 min on 16 vCPUs (AMD EPYC).", "Together these used 26 vCPU-hours."]}}